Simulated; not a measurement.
{"formula": "Lu2O2(O2)", "space_group": "C2/m", "property": "refractive index and optical absorption", "method": {"name": "r²SCAN by independent particles, moved to HSE06's gap, without excitons, local fields, phonons or spin–orbit coupling", "program": "dft", "known_error": "In our tests on 54 crystals with direct gaps over 1.2 eV, it missed the refractive index measured below the gap by 3% on average, while Abbe numbers were about a quarter too high, and absorption near the edge was often only half the measured."}, "notes": ["Local fields, which are strong in a molecule or a molecular ion, would lower the index most along its bonds, and can halve the birefringence.", "r²SCAN puts lutetium's filled 4f level too high, so it may form the valence top here or mix into it, where a real crystal's doesn't.", "Coordinates of k are in the reciprocal axes of the conventional cell.", "The remaining notes are on the crystal's structure and ground state.", "The gap in r²SCAN is typically 20 to 30% too narrow, by our tests."], "caution": "Some of these results are doubtful; see the notes after them.", "values": {"refractive_index_at_long_wavelengths": 1.93, "electronic_permittivity": 3.74, "refractive_index_at_589_nm": 1.96, "refractive_index_at_589_nm_by_polarisation": {"at 30° from c": 1.9, "along b": 1.91, "at 24° from a": 2.06}, "birefringence_at_long_wavelengths": 0.147, "birefringence_at_589_nm": 0.156, "abbe_number": 55, "onset_of_direct_absorption_at_1_per_μm_eV": 6.01, "onset_above_band_gap_eV": 0.08, "onset_of_direct_absorption_at_10_per_μm_eV": 6.49, "direct_absorption_at_589_nm_per_μm": 0, "efficiency_of_an_ideal_solar_cell_0.5_μm_thick_by_direct_absorption_percent": 0.0}, "structure": {"cell": {"a": 6.762, "b": 3.577, "c": 6.035, "beta": 95.77}, "sites": [["Lu", "4i", 0.1795, 0, 0.2278], ["O", "4i", 0.1454, 0, 0.8535], ["O", "4i", 0.4042, 0, 0.5478]], "relaxed_in": "r²SCAN", "starting_structure": "a calculated one from the Alexandria database"}, "ground_state": {"method": "r²SCAN", "program": "dft", "energy_above_hull_meV_per_atom": 25, "magnetic_order": "none"}, "notes_on_the_results": {"notes": ["Every transition is moved up by 1.64 eV, which makes the least direct gap 5.96 eV, as in HSE06. The band gap in HSE06 is 5.93 eV, and without phonons nothing is absorbed between the two.", "The transition across r²SCAN's least direct gap, at a point near k = (0.95, 0, 0.08), is weak: its Kane energy 2|p|²/m is 0.12 eV, as a mean over polarisations. The first transition at that point whose mean Kane energy is 1 eV or more lies 2.39 eV higher.", "Some polarisation reaches 1 per μm at 5.96 eV, and at 6.16 eV all of them do, a spread of 0.20 eV. The first polarisation lies perpendicular to the ab plane and the last nearly perpendicular to the bc plane, 75° apart.", "Up to 13 eV, the mean ε₂, smoothed, has peaks of 3.2 at 7.4 eV, 4.9 at 9.7 eV and 8.4 at 12.6 eV.", "Spin–orbit coupling, which is left out, narrows the band gap by 0.06 eV, and may move the onsets by as much.", "The onsets share the error of HSE06's gap. In our tests on crystals other than halides to which it gave 4 to 6 eV, HSE06 missed 14 measured band gaps by 0.4 eV on average, nearly always too narrow, and 28 edges of absorption by as much, either way."]}, "run_times": {"this_property": ["HSE06 single point with band energies (6 atoms, 81 k-points, bands at 11 k-points): 7 s on 16 vCPUs (AMD EPYC).", "r²SCAN single point with independent-particle optics, 2 runs (6 atoms, 240 k-points): 8 s (1 k-point for the optics, 21 empty bands) and 3.1 min (28 empty bands) on 4 vCPUs.", "Together these used 15 vCPU-minutes."]}}